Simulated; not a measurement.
{"formula": "CaMnSb3", "space_group": "Pbcm", "property": "altermagnetism and spin splitting", "method": {"name": "r²SCAN", "program": "dft", "known_error": "Its classing of a given order agreed with a second analysis for all 137 antiferromagnets in our tests, so it is as sure as the calculated order and structure."}, "notes": ["The values leave out spin–orbit coupling.", "The remaining notes are on the crystal's structure and ground state.", "r²SCAN can give a metal moments that are too large, or that the real one lacks, and can choose the wrong order."], "caution": "The crystal's structure or ground state is in some doubt; see the notes after the results.", "structure": {"cell": {"a": 13.436, "b": 6.108, "c": 6.285}, "sites": [["Ca", "4d", 0.1858, 0.0062, 0.25], ["Mn", "4c", 0.5946, 0.25, 0], ["Sb", "4c", 0.9957, 0.25, 0], ["Sb", "4d", 0.2841, 0.4892, 0.25], ["Sb", "4d", 0.4338, 0.1333, 0.25]], "relaxed_in": "r²SCAN", "starting_structure": "a calculated one from the Alexandria database"}, "values": {"is_altermagnet": false, "largest_spin_moment_within_a_sphere_μB": 3.8, "best_other_order_less_best_altermagnet_meV_per_magnetic_atom": -65}, "ground_state": {"method": "r²SCAN", "program": "dft", "energy_above_hull_meV_per_atom": 61, "magnetic_order": "antiferromagnetic"}, "notes_on_the_results": {"notes": ["In the calculated order, spins are opposed in all of the Mn–Mn pairs at 3.14 Å and in all at 3.97 Å. The real crystal's pattern can be another.", "It isn't an altermagnet, since an inversion takes one spin's atoms to the other's, which makes the two spins' bands the same at every k-point. Of the orders that were searched, the best altermagnet lies 65 meV per Mn higher. That compares the best order of each sort on the structure and k-points of the search's rougher runs, and so leaves out what each gains by relaxing.", "The remaining notes are on the crystal's structure and ground state.", "Against the structure on which the magnetic orders were first compared, the lowest one's relaxation strains the crystal by up to 1.7% and shifts atoms by up to 0.05 Å."]}}